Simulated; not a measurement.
{"material": "Fm-3m Ir₂P(100) on P4₂/mnm V₈N(100)", "family": "joints between two conductors", "design": {"substrate": "V8N", "film": "Ir2P", "fit": 1}, "method": "One abrupt interface between two stoichiometric slabs in vacuum, at 0 K, with the film strained to the substrate. Each crystal was relaxed beforehand in r²SCAN+rVV10 in VASP. The learned potential PET-MAD ranked its faces and endings, and with D3 chose the arrangement, and but for a ferromagnet set the film's thinning and inner displacements and each slab's far face, which DFT holds as they are. r²SCAN+rVV10 in our DFT code (PAW, 480 eV, dipole correction) relaxed up to 6 Å on each side of the interface, and the same atoms of each slab alone, for up to three pairs of endings. The values are those of the pair with the highest work of separation less what its two cuts cost in the potential.", "check_against_measurements": {"summary": "The works were compared with published values for 30 pairs. The 6 pairs of solid elements, whose values rest on estimated surface energies, were 0.27 J/m² off (root mean square), but the 24 of a metal on a carbide, nitride or boride, mostly measured as liquid drops and then raised by 28% (the median by which the solid metals' calculated surface energies exceed their liquids' measured surface tensions), were 1.3 J/m² too high on average, and their differences hardly beat predicting none (1.15 against 1.26 J/m²). The work functions of 41 faces, nearly all of elements, were 0.31 eV off, and 0.11 eV too low on average. Works between other compounds, and the distance, are unchecked. About a fifth of the library was added after this comparison: most of its magnets, ordered alloys and semimetals, every crystal of over 24 atoms, and those with Pr, Nd or a noble gas.", "properties": {"work of separation": {"bar": "missed, with an error in a change of 1.18 J/m², against a bar of 0.45 and 1.44 for predicting no change", "least_change_taken_as_resolved": "1.45 J/m²"}, "contact potential": {"bar": "missed, with an error in a change of 0.41 eV, against a bar of 0.30 and 0.82 for predicting no change", "least_change_taken_as_resolved": "0.45 eV"}}}, "known_limit": "Where a line on other endings gives only their values, their warnings weren't printed. Such an ending may have a field, charge in its bands, next to no gap or rearranged atoms, as about half of those in a test of junctions did.", "warnings": ["Nothing tests whether the two crystals would react, or whether this interface could be grown. Other faces, endings or oxygen contents can give very different values."], "substrate": {"formula": "V8N", "space_group": "P4_2/mnm", "lattice_lengths_A": [8.673, 8.673, 2.954], "face": "(100)", "cells_in_the_ending": 1, "outer_planes_before_relaxing": "V₂, V₂ at 0.4 Å, N at 1.4 Å, V₃ at 2.4 Å", "bare_work_function_eV": 4.86}, "film": {"formula": "Ir2P", "space_group": "Fm-3m", "lattice_lengths_A": [5.531, 5.531, 5.531], "face": "(100)", "cells_in_the_ending": 1, "outer_planes_before_relaxing": "Ir₂, P at 1.4 Å, Ir₂ at 2.8 Å", "bare_work_function_eV": 5.1}, "fit": "5 cells of Ir₂P(100) on 3 of V₈N(100), with [031] along [010], in 76.9 Å² and 156 atoms; the film is strained by +1.3% and −0.8% in the plane and +0.1% along its normal", "values": {"work_of_separation_J_per_m2": 6.79, "shortest_distance_across_A": 2.34, "contact_potential_eV": 0.25}, "standard_errors": {}, "definitions": {"work_of_separation_J_per_m2": "The energy to part the interface into two relaxed slabs, with the film still strained.", "shortest_distance_across_A": "The shortest distance between an atom of the substrate and one of the film.", "contact_potential_eV": "The film's work function less the substrate's, on the bare faces that join."}, "search": ["the learned potential PET-MAD, with D3's dispersion, relaxed 48 placings of 6 pairs of endings, and has a work of separation of 7.08 J/m² for this one", "V₈N ends, before relaxing and in one cell of its face, in V₂, V₂ at 0.4 Å, N at 1.4 Å, V₃ at 2.4 Å", "Ir₂P ends, before relaxing and in one cell of its face, in Ir₂, P at 1.4 Å, Ir₂ at 2.8 Å"], "other_endings": ["in the same DFT with V₈N ending in V₂, V₂ at 2.0 Å, V₂ at 2.2 Å, which ranks 0.60 J/m² behind: contact potential +1.14 eV and work of separation 6.44 J/m²", "in the same DFT with V₈N ending in V₂, N at 1.0 Å, V₃ at 2.0 Å, V at 2.4 Å, which ranks 1.39 J/m² behind: contact potential +1.11 eV and work of separation 5.65 J/m²"], "bonding": "shortest distance across 2.34 Å (Ir–V, the film's atom first); contacts within 1.17 times their covalent radii and 0.7 Å of both atoms' shortest: Ir–V 41.6 per nm² at 2.34–3.10 Å", "structure": {"cell_A": [[0.0, 8.673, 0.0], [-8.861, 0.0, 0.0], [0.0, 0.0, 40.32]], "symbols": "V V V V N V V V V V V V V N V V V V V V V V N V V V V V V V V N V V V V V V V V N V V V V V V V V N V V V V V V V V N V V V V V V V V N V V V V V V V V N V V V V P Ir Ir P Ir Ir P Ir Ir P Ir Ir P Ir Ir P Ir Ir P Ir Ir P Ir Ir P Ir Ir P Ir Ir P Ir Ir P Ir Ir P Ir Ir P Ir Ir P Ir Ir P Ir Ir P Ir Ir P Ir Ir P Ir Ir P Ir Ir P Ir Ir P Ir Ir P Ir Ir P Ir Ir P Ir Ir", "substrate_atoms": 81, "positions_from_the_learned_potential_A": [[-5.91, 7.17, 7.42], [-4.43, 5.37, 7.83], [-5.91, 3.3, 7.9], [-4.43, 1.16, 8.06], [-5.91, 8.62, 8.65], [-4.43, 7.68, 9.74], [-5.91, 5.48, 9.84], [-4.43, 3.35, 9.93], [-5.91, 1.3, 10.13], [-4.43, 5.71, 11.78], [-5.91, 7.68, 12.01], [-4.43, 1.1, 12.12], [-5.91, 3.36, 12.14], [-4.43, 4.34, 13.12], [-5.91, 5.31, 14.11], [-4.42, 7.58, 14.1], [-5.9, 1.02, 14.22], [-4.43, 2.99, 14.47], [-5.85, 7.35, 16.02], [-4.5, 5.36, 16.35], [-5.95, 3.27, 16.49], [-4.34, 1.03, 16.43], [-5.83, 0.02, 17.42], [-4.35, 7.78, 18.38], [-6.15, 5.52, 18.69], [-4.43, 3.42, 18.49], [-5.62, 1.44, 18.67], [-2.96, 7.17, 7.42], [-1.48, 5.37, 7.83], [-2.96, 3.3, 7.9], [-1.48, 1.16, 8.06], [-2.96, 8.62, 8.65], [-1.48, 7.68, 9.74], [-2.95, 5.48, 9.84], [-1.48, 3.35, 9.93], [-2.96, 1.3, 10.13], [-1.48, 5.71, 11.78], [-2.95, 7.68, 12.01], [-1.48, 1.1, 12.12], [-2.95, 3.36, 12.14], [-1.48, 4.34, 13.12], [-2.95, 5.32, 14.1], [-1.48, 7.57, 14.1], [-2.94, 1.02, 14.22], [-1.47, 2.99, 14.48], [-2.95, 7.33, 16.07], [-1.54, 5.32, 16.33], [-2.96, 3.27, 16.45], [-1.38, 1.01, 16.47], [-2.87, 0.03, 17.42], [-1.46, 7.6, 18.3], [-3.2, 5.52, 18.41], [-1.49, 3.48, 18.59], [-2.65, 1.39, 18.76], [-0.01, 7.17, 7.42], [-7.39, 5.37, 7.83], [-0.0, 3.3, 7.9], [-7.39, 1.16, 8.06], [-0.0, 8.62, 8.65], [-7.39, 7.68, 9.74], [-8.86, 5.48, 9.84], [-7.39, 3.35, 9.93], [-0.0, 1.3, 10.13], [-7.38, 5.71, 11.78], [-8.86, 7.68, 12.01], [-7.38, 1.1, 12.12], [0.0, 3.36, 12.14], [-7.38, 4.34, 13.12], [-8.86, 5.31, 14.08], [-7.37, 7.58, 14.09], [-8.85, 1.01, 14.23], [-7.39, 2.99, 14.49], [-0.0, 7.27, 16.01], [-7.42, 5.31, 16.36], [-0.0, 3.23, 16.5], [-7.34, 1.01, 16.47], [-8.82, 8.62, 17.38], [-7.31, 7.59, 18.11], [-0.16, 5.46, 18.39], [-7.45, 3.3, 18.67], [-8.65, 1.03, 18.97], [-2.22, 1.51, 32.9], [-1.34, 8.45, 31.66], [-0.45, 2.38, 31.67], [-1.34, 4.12, 30.28], [-0.45, 2.38, 28.9], [-3.11, 3.25, 28.9], [-2.23, 1.52, 27.53], [-3.11, 3.25, 26.14], [-0.45, 2.38, 26.15], [-1.34, 4.12, 24.77], [-0.47, 2.39, 23.42], [-1.34, 8.46, 23.39], [-2.3, 1.52, 22.02], [-3.08, 3.29, 20.6], [-0.49, 2.51, 20.69], [-7.54, 3.25, 32.9], [-6.66, 1.51, 31.66], [-5.77, 4.12, 31.67], [-6.66, 5.85, 30.28], [-5.77, 4.12, 28.9], [-8.43, 4.98, 28.9], [-7.54, 3.25, 27.53], [-8.43, 4.99, 26.14], [-5.77, 4.12, 26.15], [-6.65, 5.85, 24.77], [-5.75, 4.12, 23.39], [-6.66, 1.5, 23.43], [-7.52, 3.26, 22.08], [-8.19, 5.0, 20.61], [-5.69, 3.99, 20.61], [-0.45, 6.72, 32.9], [-8.43, 4.98, 31.66], [-7.54, 7.58, 31.67], [-8.43, 0.65, 30.28], [-7.54, 7.59, 28.9], [-1.34, 8.45, 28.9], [-0.45, 6.72, 27.53], [-1.34, 8.45, 26.14], [-7.54, 7.59, 26.15], [-8.44, 0.66, 24.77], [-7.54, 7.58, 23.39], [-8.43, 5.0, 23.41], [-0.41, 6.75, 22.01], [-1.35, 8.55, 20.61], [-7.56, 7.6, 20.47], [-5.77, 8.45, 32.9], [-4.88, 6.72, 31.66], [-4.0, 0.65, 31.67], [-4.88, 2.38, 30.28], [-4.0, 0.65, 28.9], [-6.66, 1.52, 28.9], [-5.77, 8.46, 27.53], [-6.66, 1.52, 26.14], [-4.0, 0.65, 26.15], [-4.88, 2.38, 24.77], [-4.02, 0.64, 23.39], [-4.88, 6.71, 23.38], [-5.82, 8.37, 22.0], [-6.82, 1.48, 20.72], [-4.13, 0.62, 20.62], [-4.0, 4.98, 32.9], [-3.11, 3.25, 31.66], [-2.22, 5.85, 31.67], [-3.11, 7.59, 30.28], [-2.23, 5.85, 28.9], [-4.88, 6.72, 28.9], [-4.0, 4.99, 27.53], [-4.88, 6.72, 26.14], [-2.23, 5.85, 26.15], [-3.11, 7.59, 24.76], [-2.21, 5.86, 23.35], [-3.11, 3.26, 23.4], [-3.94, 5.01, 22.0], [-4.82, 6.63, 20.54], [-1.98, 5.86, 20.47]], "relaxed_positions_A": [[-5.91, 7.17, 7.42], [-4.43, 5.37, 7.83], [-5.91, 3.3, 7.9], [-4.43, 1.16, 8.06], [-5.91, 8.62, 8.65], [-4.43, 7.68, 9.74], [-5.91, 5.48, 9.84], [-4.43, 3.35, 9.93], [-5.91, 1.3, 10.13], [-4.43, 5.71, 11.78], [-5.91, 7.68, 12.01], [-4.43, 1.1, 12.12], [-5.91, 3.36, 12.14], [-4.43, 4.34, 13.12], [-5.9, 5.31, 14.11], [-4.41, 7.59, 14.1], [-5.89, 1.02, 14.22], [-4.43, 2.99, 14.48], [-5.84, 7.36, 16.04], [-4.47, 5.35, 16.34], [-5.91, 3.27, 16.48], [-4.32, 1.03, 16.46], [-5.81, 0.04, 17.45], [-4.33, 7.77, 18.42], [-6.1, 5.47, 18.65], [-4.39, 3.39, 18.49], [-5.63, 1.43, 18.76], [-2.96, 7.17, 7.42], [-1.48, 5.37, 7.83], [-2.96, 3.3, 7.9], [-1.48, 1.16, 8.06], [-2.96, 8.62, 8.65], [-1.48, 7.68, 9.74], [-2.95, 5.48, 9.84], [-1.48, 3.35, 9.93], [-2.96, 1.3, 10.13], [-1.48, 5.71, 11.78], [-2.95, 7.68, 12.01], [-1.48, 1.1, 12.12], [-2.95, 3.36, 12.14], [-1.48, 4.34, 13.12], [-2.95, 5.32, 14.09], [-1.47, 7.59, 14.09], [-2.92, 1.02, 14.22], [-1.47, 2.99, 14.49], [-2.93, 7.34, 16.07], [-1.51, 5.34, 16.32], [-2.93, 3.27, 16.45], [-1.37, 1.02, 16.47], [-2.85, 0.03, 17.45], [-1.43, 7.62, 18.31], [-3.16, 5.49, 18.42], [-1.45, 3.51, 18.6], [-2.67, 1.39, 18.8], [-0.01, 7.17, 7.42], [-7.39, 5.37, 7.83], [-0.0, 3.3, 7.9], [-7.39, 1.16, 8.06], [-0.0, 8.62, 8.65], [-7.39, 7.68, 9.74], [-8.86, 5.48, 9.84], [-7.39, 3.35, 9.93], [-0.0, 1.3, 10.13], [-7.38, 5.71, 11.78], [-8.86, 7.68, 12.01], [-7.38, 1.1, 12.12], [0.0, 3.36, 12.14], [-7.38, 4.34, 13.12], [-8.86, 5.31, 14.09], [-7.35, 7.59, 14.08], [-8.84, 1.01, 14.22], [-7.38, 3.0, 14.5], [0.03, 7.29, 16.01], [-7.39, 5.32, 16.36], [0.01, 3.25, 16.51], [-7.3, 1.03, 16.47], [-8.8, 8.63, 17.39], [-7.29, 7.61, 18.16], [-0.12, 5.49, 18.45], [-7.43, 3.29, 18.67], [-8.69, 1.11, 18.92], [-2.23, 1.47, 32.95], [-1.35, 8.41, 31.7], [-0.46, 2.34, 31.71], [-1.35, 4.08, 30.32], [-0.46, 2.34, 28.94], [-3.12, 3.21, 28.94], [-2.23, 1.48, 27.57], [-3.12, 3.21, 26.19], [-0.46, 2.34, 26.19], [-1.36, 4.09, 24.81], [-0.47, 2.35, 23.46], [-1.35, 8.42, 23.42], [-2.3, 1.48, 22.05], [-3.07, 3.3, 20.62], [-0.51, 2.5, 20.71], [-7.55, 3.21, 32.95], [-6.66, 1.48, 31.7], [-5.78, 4.08, 31.71], [-6.66, 5.81, 30.32], [-5.78, 4.08, 28.94], [-8.44, 4.95, 28.94], [-7.55, 3.21, 27.57], [-8.44, 4.95, 26.19], [-5.78, 4.08, 26.19], [-6.66, 5.8, 24.81], [-5.77, 4.07, 23.41], [-6.65, 1.45, 23.47], [-7.55, 3.2, 22.15], [-8.14, 4.95, 20.65], [-5.68, 3.87, 20.58], [-0.46, 6.68, 32.95], [-8.44, 4.94, 31.7], [-7.55, 7.55, 31.71], [-8.44, 0.61, 30.32], [-7.55, 7.55, 28.94], [-1.35, 8.42, 28.94], [-0.46, 6.68, 27.57], [-1.35, 8.42, 26.19], [-7.55, 7.55, 26.19], [-8.44, 0.61, 24.82], [-7.55, 7.54, 23.42], [-8.45, 4.96, 23.43], [-0.43, 6.72, 22.05], [-1.36, 8.53, 20.63], [-7.61, 7.53, 20.48], [-5.78, 8.41, 32.95], [-4.89, 6.68, 31.7], [-4.0, 0.61, 31.71], [-4.89, 2.34, 30.32], [-4.0, 0.61, 28.94], [-6.66, 1.48, 28.94], [-5.78, 8.42, 27.57], [-6.66, 1.48, 26.19], [-4.01, 0.61, 26.19], [-4.88, 2.34, 24.81], [-4.02, 0.6, 23.42], [-4.9, 6.68, 23.4], [-5.84, 8.31, 22.01], [-6.89, 1.41, 20.76], [-4.14, 0.58, 20.65], [-4.0, 4.94, 32.95], [-3.12, 3.21, 31.7], [-2.23, 5.81, 31.71], [-3.12, 7.55, 30.32], [-2.23, 5.81, 28.94], [-4.89, 6.68, 28.94], [-4.01, 4.95, 27.57], [-4.89, 6.68, 26.19], [-2.23, 5.81, 26.19], [-3.12, 7.55, 24.8], [-2.23, 5.82, 23.37], [-3.12, 3.22, 23.42], [-3.98, 4.96, 22.05], [-4.8, 6.56, 20.55], [-1.93, 5.82, 20.46]], "largest_force_eV_per_A": 0.025}, "run_times": ["structure search with the learned potential PET-MAD and D3 (156 atoms): 450 s on 16 vCPUs (AMD EPYC).", "r²SCAN+rVV10 relaxation of a slab in our DFT code, 7 runs (75 to 156 atoms): 55 to 470 s each on 16 vCPUs (AMD EPYC, Intel Xeon).", "r²SCAN+rVV10 single point of a slab in our DFT code, 3 runs (156 atoms): 253 to 277 s each on 60 vCPUs (AMD EPYC).", "r²SCAN+rVV10 single point of a slab in our DFT code, 4 runs (75 to 81 atoms): 88 to 120 s each on 16 vCPUs (AMD EPYC)."]}